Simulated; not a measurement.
{"formula": "MgZnSe2", "space_group": "R3m", "property": "second-order optical susceptibility", "method": {"name": "r²SCAN perturbation theory to third order, for the electrons at low frequency with the ions held, on the structure from r²SCAN+rVV10", "program": "The DFT code, with our own scripts for the figures over directions", "known_error": "In our tests on 17 crystals with gaps over 1.5 eV in r²SCAN, a main entry was typically 15% from the one measured with infrared light and at worst 3 times it, in NaNO₂, and small entries were far rougher."}, "notes": ["The response has local fields but no excitons, and keeps r²SCAN's own gap, which is about 2.3 eV on its k-mesh, though a mesh can miss the band edges.", "d is half of χ⁽²⁾, in Voigt's notation with x along a and z along c. Symmetry, and Kleinman's at low frequency, gives the entries that aren't listed, and all change sign in the inverted crystal.", "A powder's d is Kurtz and Perry's root mean square over orientations, which ignores phase matching. The largest d is a size, without its sign.", "Miller's ratio is the powder's d over the cube of the mean linear susceptibility.", "The remaining notes are on the crystal's structure and ground state.", "The gap in r²SCAN+rVV10 is typically 20 to 30% too narrow, by our tests."], "caution": "The crystal's structure or ground state is in some doubt; see the notes after the results.", "values": {"powder_d_pm_per_V": 9.38, "largest_d_with_pump_and_harmonic_polarised_alike_pm_per_V": 13.8, "light_polarised_for_that_d": "at θ = 72° from z and φ = −30° from x", "d_pm_per_V": {"d22": -10.7, "d33": 8.76, "d31": -5.73}, "refractive_indices_for_light_polarised": {"across c": 2.308, "along c": 2.265}, "miller_ratio_pm_per_V": 0.121}, "structure": {"cell": {"a": 4.084, "c": 20.106}, "sites": [["Mg", "3a", 0, 0, 0], ["Zn", "3a", 0, 0, 0.5001], ["Se", "3a", 0, 0, 0.1279], ["Se", "3a", 0, 0, 0.6216]], "relaxed_in": "r²SCAN+rVV10", "starting_structure": "a calculated one from the Alexandria database"}, "ground_state": {"method": "r²SCAN+rVV10", "program": "dft", "energy_above_hull_meV_per_atom": 32, "magnetic_order": "none"}, "notes_on_the_results": {"notes": ["The remaining notes are on the crystal's structure and ground state.", "Another structure of this formula, one from Alexandria in space group Pna2_1, lies 8 meV per atom below the crystal."]}, "run_times": {"this_property": ["r²SCAN DFPT Raman tensors and χ⁽²⁾ with their ground state (4 atoms, 6×6×6 k-mesh, 12×12×12 k-mesh for the density and further k-points of its own for the field's response): 91 s on 16 vCPUs (AMD EPYC)."]}}